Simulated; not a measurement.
{"formula": "LaY5Au4", "space_group": "P4/mmm", "property": "orbital make-up of the electronic states", "method": {"name": "r²SCAN, with Löwdin's projections of the states", "program": "our DFT code", "known_error": "In our tests on 61 crystals, our DFT code and VASP agreed within 0.05 eV on a centre and 1 point on a share nine times in ten, but another choice of orbitals often changes a share by 10 to 60% of itself, and typically moves a centre by 0.1 eV, or by 0.3 for an early metal's d and 0.7 for a metal's p."}, "notes": ["Our DFT code projects the states on free atoms' orbitals, made orthogonal by Löwdin's method, and our own script averages over energy, so counts and shares are approximate.", "A shell's centre is the mean energy of the middle 80% of its filled states, over all its element's atoms, and its marks are the means around their 10% and 90% points. Its count includes its share of the bonds, so a formally empty shell has one too.", "Energies are from the Fermi level, and states are counted down to −12 eV, or −17 for La 5d and Y 4d. A shell may have gaps between its marks, so its centre is a mean and needn't be a level. Weight in a distant band can pull a mark far out, and the centre too.", "Densities of states are of both spins, and are converged to about 5%, except beside narrow peaks and in dips. Those at the Fermi level are averaged over about 0.1 eV, so beside a steep edge they take in its tail.", "The rest of the states lies in shells that aren't named, such as most elements' outer s, or in no orbital, as between the atoms. Most metals' empty p shells aren't projected on, so their neighbours' counts and shares take in part of that weight.", "The d shells of La and Y are wide enough to take in part of the neighbours' states, so their weight in the filled states and at the Fermi level can be too high.", "The f shell of La is empty in the free atom, so its count is mixed in from other states, and its weight in the filled states and at the Fermi level depends much on the projection.", "These states are calculated without spin–orbit coupling, which would split Au 5d."], "structure": {"cell": {"a": 3.589, "c": 19.916}, "sites": [["La", "1a", 0, 0, 0], ["Y", "1d", 0.5, 0.5, 0.5], ["Y", "2h", 0.5, 0.5, 0.1427], ["Y", "2h", 0.5, 0.5, 0.3203], ["Au", "2g", 0, 0, 0.227], ["Au", "2g", 0, 0, 0.4103]], "relaxed_in": "r²SCAN", "starting_structure": "a calculated one from the Alexandria database"}, "values": {"filled_shells": {"La 5d": {"electrons_per_atom": 2.5, "centre_eV": -0.83, "lower_mark_eV": -1.8, "upper_mark_eV": -0.2}, "La 4f": {"electrons_per_atom": 0.1, "centre_eV": -0.46, "lower_mark_eV": -1.3, "upper_mark_eV": -0.1}, "Y 4d": {"electrons_per_atom": 2.1, "centre_eV": -2.28, "lower_mark_eV": -5.5, "upper_mark_eV": -0.3}, "Au 5d": {"electrons_per_atom": 9.6, "centre_eV": -5.05, "lower_mark_eV": -5.6, "upper_mark_eV": -4.2}}, "states_at_the_fermi_level_per_eV_per_atom": 0.76, "mean_states_per_eV_per_atom_in_ranges_from_the_fermi_level": {"−1.5 to 0 eV": 0.72, "−0.3 to 0 eV": 0.73, "0 to 0.3 eV": 0.81, "0 to 1.5 eV": 1.01}, "shares_at_the_fermi_level_percent": {"Y 4d": 50, "La 5d": 22, "Au 5d": 4, "La 4f": 2, "the rest": 22}, "states_at_the_fermi_level_per_eV_per_atom_of_its_element": {"La 5d": 1.64, "La 4f": 0.16, "Y 4d": 0.76, "Au 5d": 0.079}}, "ground_state": {"method": "r²SCAN", "program": "our DFT code", "energy_above_hull_meV_per_atom": 72, "magnetic_order": "none"}, "notes_on_the_results": {"notes": ["Within 1.5 eV of the Fermi level the density of states, per eV and atom and averaged over about 0.1 eV, is highest (1.78) at +0.85 eV. It stays above half of that from +0.53 to +1.03 eV. Within 1.5 eV of the Fermi level it is lowest (0.59) at −1.25 eV."]}, "run_times": {"this_property": ["Our DFT code, r²SCAN single point with density of states (10 atoms, 300 k-points, 1,296-point k-mesh for the density of states): 45 s on 16 vCPUs (Intel Xeon)."]}}